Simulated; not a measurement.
{"formula": "Tl2TiS4", "space_group": "Pbca", "property": "band gap", "method": {"name": "HSE06, without phonons or spin–orbit coupling, but for the values that name the coupling", "program": "dft", "known_error": "In our tests on 150 semiconductors to which it gave 1 to 4 eV, HSE06 missed the measured gap by 0.3 eV on average, and was up to about 1 eV too narrow in ionic ones."}, "notes": ["HSE06's band edges were sought on its k-mesh, at points where the ground state's bands lie at or near their edges, and where its own levels pointed to a narrower gap. So a place that symmetry doesn't fix is usually taken from those bands, and is only rough.", "The change that spin–orbit coupling makes to the gap is from HSE06 made self-consistent with it.", "Coordinates of k are in the reciprocal axes of the conventional cell."], "values": {"band_gap_eV": 2.03, "gap_type": "indirect, but nearly direct", "valence_top_at": "zone-boundary point k = (0, 0, 0.5)", "conduction_bottom_at": "Γ", "least_direct_gap_eV": 2.05, "least_direct_gap_at": "near k = (0, 0.23, 0)", "band_gap_with_spin_orbit_eV": 1.98, "least_direct_gap_with_spin_orbit_eV": 2.01}, "structure": {"cell": {"a": 6.404, "b": 21.971, "c": 9.49}, "sites": [["Tl", "8c", 0.0649, 0.196, 0.07], ["Tl", "8c", 0.1746, 0.5401, 0.3547], ["Ti", "8c", 0.0274, 0.1294, 0.677], ["S", "8c", 0.0554, 0.1622, 0.427], ["S", "8c", 0.1161, 0.5833, 0.0342], ["S", "8c", 0.1586, 0.5638, 0.6734], ["S", "8c", 0.2366, 0.7026, 0.7765]], "relaxed_in": "r²SCAN+rVV10", "starting_structure": "a calculated one from the Materials Project"}, "ground_state": {"method": "r²SCAN+rVV10", "program": "dft", "energy_above_hull_meV_per_atom": 0, "band_gap_eV": 1.42, "band_gap_with_spin_orbit_eV": 1.39, "magnetic_order": "none"}, "run_times": {"this_property": ["HSE06 single point with band energies, 2 runs (56 atoms, 6 k-points): 76 s (bands at 2 k-points) and 2.0 min (bands at 8 k-points) on 32 vCPUs (Intel Xeon).", "HSE06+SOC single point with band energies (56 atoms, 6 k-points, bands at 2 k-points): 13 min on 32 vCPUs (Intel Xeon).", "Together these used 8.9 vCPU-hours."]}}